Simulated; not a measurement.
{"formula": "LaSnSbO6", "space_group": "P312", "property": "band gap under pressure", "method": {"name": "r²SCAN, from cells of slightly less and more volume with the shape and atoms relaxed, at 0 K", "program": "dft", "known_error": "In our tests of r²SCAN on nine mostly stiff crystals without moments, the gap's dE/d ln V was on average 1.0 eV from the measured one and its dE/dP 7 meV per GPa, though a soft crystal's error per GPa can be many times that."}, "notes": ["The slopes leave out spin–orbit coupling, which can change them.", "The remaining notes are on the crystal's structure and ground state.", "The gap in r²SCAN is typically 20 to 30% too narrow, by our tests."], "values": {"gap_slope_with_pressure_meV_per_GPa": 44.2, "gap_slope_with_log_volume_eV": -5.95, "least_direct_gap_slope_with_log_volume_eV": -5.37, "hydrostatic_bulk_modulus_GPa": 135}, "structure": {"cell": {"a": 5.343, "c": 5.206}, "sites": [["La", "1a", 0, 0, 0], ["Sn", "1d", "1/3", "2/3", 0.5], ["Sb", "1f", "2/3", "1/3", 0.5], ["O", "6l", 0.3731, 0.0105, 0.2858]], "relaxed_in": "r²SCAN", "starting_structure": "a calculated one, made by putting other elements into a structure from the Materials Project or the Crystallography Open Database and relaxing it with the learned potential PET-OMat"}, "ground_state": {"method": "r²SCAN", "program": "dft", "energy_above_hull_meV_per_atom": 0, "band_gap_eV": 4.0, "band_gap_with_spin_orbit_eV": 4.0, "magnetic_order": "none"}, "notes_on_the_results": {"notes": ["With 2% less and more volume (steps of 0.02 in ln V), and the shape and atoms relaxed, the pressure changes by +2.80 and −2.59 GPa, which is a bulk modulus of 135 GPa. Each 1% of volume changes a by 0.21% and c by 0.59%.", "The r²SCAN gap changes by +119 meV when squeezed and by −119 meV when stretched, so dE/d ln V is −5.95 eV and dE/dP is 44.2 meV per GPa.", "The least direct gap changes by +106 meV when squeezed and by −109 meV when stretched, so its dE/d ln V is −5.37 eV and its dE/dP is 39.9 meV per GPa."]}, "run_times": {"this_property": ["r²SCAN relaxation in a fixed cell, 5 runs (9 atoms, 7×7×7 k-mesh): from 8 s (2 steps) to 15 s (4 steps) on 16 vCPUs (AMD EPYC), summing to 53 s.", "r²SCAN single point with band energies, 3 runs (9 atoms, 81 k-points, bands at 40 k-points): 9 to 14 s each on 4 vCPUs (AMD EPYC), summing to 33 s.", "Together these used 16 vCPU-minutes."]}}